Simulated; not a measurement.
{"title": "Hydrogen abstraction by a radical, on α-cristobalite SiO₂(101) with 4.9 single silanols per nm²: first SiH₂Me₂ binds at O–H and loses H as H₂; and in this step the radical H takes a hydrogen from the grafted group's Me", "sort": "hydrogen abstraction by a radical", "process": "Steps of this sort occur in a plasma's half-cycle of atomic layer deposition. These molecules and this surface are one of many combinations that were calculated for comparison, and need not be a working process.", "equation": "O–SiHMe₂* + H → O–SiHMe(CH₂)* + H₂", "notation": "A star marks what is bound to the surface. The atoms before a grafted atom count the surface's hydrogens that its ligands have taken, and it may be bonded to more. Me is methyl.", "surface": "α-cristobalite SiO₂(101) with 4.9 single silanols per nm², carrying the product of O–H* + SiH₂Me₂ → O–SiHMe₂* + H₂. Its Si atom is bonded to one O of the face's own", "molecules": ["SiH₂Me₂, dimethylsilane", "H, hydrogen atom"], "series": [{"series": "on α-cristobalite SiO₂(101) with 4.9 single silanols per nm²: first a precursor of Si binds at O–H and loses H as H₂; and in this step the radical H takes a hydrogen from the grafted group's Me", "what_changes": "the rest of the precursor", "here": "SiH₂Me₂"}, {"series": "on α-cristobalite SiO₂(101) with 4.9 single silanols per nm²: first SiH₂Me₂ binds at O–H and loses H as H₂; and in this step the radical R takes a hydrogen from the grafted group's Me", "what_changes": "the radical R", "here": "H"}], "method": {"slab": "The slab was cut from the bulk crystal, with two sheets of tetrahedra. Its lowest layers are held at the bulk's places, and their cut bonds are capped with H. Its top was annealed with the learned potential PET-MAD-S 1.6, and r²SCAN+rVV10 then chose among several forms. The cell has r²SCAN+rVV10's own lattice constants. For this record DFT relaxed all but the 40 held atoms of the slab's 121 (Si₃₃C₂H₂₂O₆₄), in a periodic cell of 12.86 by 12.86 Å at 99° (1.63 nm²) that is 25 Å high. Any DFT that went into making the slab beforehand, as for its lattice constants, was done in our DFT code, another plane-wave PAW code.", "dft": "Plane-wave PAW DFT in VASP 6.6.1, with a cutoff of 500 eV, the Γ point alone, Gaussian smearing of 0.01 eV and a dipole correction. Each gas is one molecule in a box, at the same cutoff. The PAW datasets are VASP's C_GW_new, H_GW, O_GW_new and Si, whose projectors are applied in real space on slabs. Structures were converged on r²SCAN+rVV10's own forces, to 0.03 eV/Å unless a doubt says otherwise, by our optimiser, in which a learned potential only chooses the next point. Each energy is then a single point from a fresh start, with its total moment held at a whole number. Where a closed shell on a slab had orbitals that polarise easily, or a narrow gap, a start with opposed moments was tried too, and a triplet if that won, if the gap was narrow or, in r²SCAN+rVV10, if one atom had filled and empty levels close together. A molecule with a small gap was tried at other total moments. Other methods began from r²SCAN+rVV10's moments, and on a slab kept an open shell's total. The lowest state is given, and that search can miss a lower one. The values in HSE06-D3(BJ), rev-vdW-DF2 and RPBE are such single points on r²SCAN+rVV10's structures, and not those methods' own minima or saddles. RPBE has no dispersion term, so can put a state that dispersion binds, as it does a large adsorbed molecule, far too high. Short launches in RPBE start each run, seed its spins, and print the charges of r²SCAN+rVV10's orbitals, which they then hold still. Their energies and forces, of which VASP can warn, aren't used.", "search": "The radical was set down by rule at the 2 most open sites, and the path was sought in DFT from there, with no wider search. Each saddle has a negative curvature in DFT, and was followed down on both sides. Another path, or another reaction altogether, may exist.", "clusters": "A value “on a cluster” is the slab's in HSE06-D3(BJ), plus the named method's less HSE06-D3(BJ)'s on CH7Si, which is cut from each structure around the reacting atoms, with H on its 2 cut bonds. A gas is its own cluster. Those runs are PySCF's, all-electron and scalar-relativistic (X2C), with density fitting and no counterpoise correction. The functionals are in x2c-TZVPPall with added diffuse functions, and the VV10 and rVV10 terms are evaluated on densities that were converged without them. CCSD(T) is on restricted Hartree–Fock orbitals in x2c-TZVPPall, with a frozen core, and without the empty natural orbitals that MP2 and HSE06 hardly fill. MP2 adds those orbitals and the step to x2c-QZVPPall with diffuse functions, without extrapolating. Whatever the cluster leaves out, such as most of a molecule's binding by dispersion, stays the hybrid's. As a test of the cut, the change from r²SCAN+rVV10 to HSE06-D3(BJ) in the barrier differs by 0.04 eV between cluster and slab, or 16% of that value. In six other cases, ωB97M-V's values on a cluster lay a mean 0.07 eV (6%) from its values on the whole slab in our DFT code, mostly binding more, and 0.19 eV (25%) for one adsorption.", "zero_point_terms": "They are harmonic, from the vibrations of 7 atoms at and around the reacting bonds, with all the others held. Each is for r²SCAN+rVV10's own states, and needn't suit a method whose value is between others. DFT's are from central differences of 0.03 Å, which soften the turning of an X–H, so that a free H₂'s or HF's reads up to about 200i cm⁻¹. "}, "known_errors": ["This sort of step hasn't been checked against measurements. Where 17 of our saddles' energies from the gas were set against experiments, mostly for small molecules on silicon and metals, r²SCAN+rVV10 was off by 0.38 eV on average (70% of their mean size), and too low in 16. On the same structures the error was 0.30 eV (55%) in rev-vdW-DF2, 0.28 eV (51%) in RPBE. These checks, and any counts of repeated searches, are from calculations in our DFT code, another code. On our DFT code's structures for 81 cases, VASP's barriers and energies differed from that code's by a mean 0.016 eV in r²SCAN+rVV10 (1.4% of their mean size), by 0.009 eV or less in HSE06-D3(BJ) and RPBE (under 1%), and by 0.031 eV in rev-vdW-DF2 (3%). In the 38 quickest of 64 cases that were repeated whole, r²SCAN+rVV10's values differed by a median 0.013 eV (1%). But three of those searches ended with another path or site, and had values up to fourfold, or 1.5 eV, apart.", "In our DFT code, a finer k-mesh moved barriers and reaction energies by under 0.01 eV on average (under 1%), and by 0.17 eV at most.", "Energies are electronic ones, extrapolated to no smearing, with no zero-point, thermal or entropy terms and no spin–orbit coupling. They hold for this slab and coverage, and the slab's size wasn't varied for this case."], "reacting_bonds": {"site_and_mechanism": "from a CH₃ bonded to one Si", "bonds_to_form": ["H122–H117"], "bonds_to_break": ["C114–H117"]}, "outcome": "One saddle was found on the path.", "values": [{"quantity": "barrier", "definition": "The energy of the saddle less that of the path's start.", "eV": {"r²SCAN+rVV10": 0.29, "CCSD(T) on a cluster": 0.53, "HSE06-D3(BJ)": 0.41, "rev-vdW-DF2": 0.23, "RPBE": 0.24, "ωB97M-V on a cluster": 0.54}, "agreement": "The slab's 3 methods with dispersion span 0.18 eV, or 62% of r²SCAN+rVV10's value.", "zero_point_term_to_add_eV": {"r²SCAN+rVV10": -0.08}}, {"quantity": "saddle's energy from the gas", "definition": "The energy of the saddle less that of the reactants apart. It's negative where the saddle lies below the gas's level.", "eV": {"r²SCAN+rVV10": 0.21, "CCSD(T) on a cluster": 0.49, "HSE06-D3(BJ)": 0.37, "rev-vdW-DF2": 0.14, "RPBE": 0.31, "ωB97M-V on a cluster": 0.5}, "agreement": "The slab's 3 methods with dispersion agree on the sign, and span 0.23 eV, or 110% of r²SCAN+rVV10's value. RPBE, without dispersion, has the same sign as r²SCAN+rVV10.", "zero_point_term_to_add_eV": {"r²SCAN+rVV10": -0.06}}, {"quantity": "reverse barrier", "definition": "The energy of the saddle less that of the path's end.", "eV": {"r²SCAN+rVV10": 0.38, "CCSD(T) on a cluster": 0.58, "HSE06-D3(BJ)": 0.37, "rev-vdW-DF2": 0.33, "RPBE": 0.42, "ωB97M-V on a cluster": 0.52}, "agreement": "The slab's 3 methods with dispersion span 0.05 eV, or 13% of r²SCAN+rVV10's value.", "zero_point_term_to_add_eV": {"r²SCAN+rVV10": 0.0}}, {"quantity": "largest rise", "definition": "Each method's own largest rise from one state to a later one, between the reactants and the products, among the states that it calculated. In r²SCAN+rVV10 it's from the path's start to the saddle.", "eV": {"r²SCAN+rVV10": 0.29, "CCSD(T) on a cluster": 0.53, "HSE06-D3(BJ)": 0.41, "rev-vdW-DF2": 0.23, "RPBE": 0.31, "ωB97M-V on a cluster": 0.54}, "agreement": "The slab's 3 methods with dispersion span 0.18 eV, or 62% of r²SCAN+rVV10's value.", "zero_point_term_to_add_eV": {"r²SCAN+rVV10": -0.08}}, {"quantity": "adsorption energy", "definition": "The energy of the path's start less that of the reactants apart. It's negative where the gas binds, before it reacts. That state is only where the aimed path led, and no other place was searched.", "eV": {"r²SCAN+rVV10": -0.08, "CCSD(T) on a cluster": -0.04, "HSE06-D3(BJ)": -0.04, "rev-vdW-DF2": -0.08, "RPBE": 0.06, "ωB97M-V on a cluster": -0.04}, "agreement": "The slab's 3 methods with dispersion agree on the sign, and span 0.04 eV. RPBE, without dispersion, has the opposite sign to r²SCAN+rVV10.", "zero_point_term_to_add_eV": {"r²SCAN+rVV10": 0.02}}, {"quantity": "reaction energy", "definition": "The energy of the products apart less that of the reactants apart. It's negative where the step releases energy. The surface after was relaxed from this path's end, and may not be in its lowest form.", "eV": {"r²SCAN+rVV10": -0.15, "CCSD(T) on a cluster": -0.07, "HSE06-D3(BJ)": 0.04, "rev-vdW-DF2": -0.15, "RPBE": -0.11, "ωB97M-V on a cluster": 0.0}, "agreement": "The slab's 3 methods with dispersion disagree on the sign, and span 0.19 eV, or 127% of r²SCAN+rVV10's value. RPBE, without dispersion, has the same sign as r²SCAN+rVV10.", "zero_point_term_to_add_eV": {"r²SCAN+rVV10": -0.08}}, {"quantity": "reaction energy before anything leaves", "definition": "The energy of the path's end less that of the reactants apart.", "eV": {"r²SCAN+rVV10": -0.17, "CCSD(T) on a cluster": -0.09, "HSE06-D3(BJ)": 0.01, "rev-vdW-DF2": -0.18, "RPBE": -0.11, "ωB97M-V on a cluster": -0.02}, "agreement": "The slab's 3 methods with dispersion lie on both sides of zero, and span 0.19 eV, or 112% of r²SCAN+rVV10's value. RPBE, without dispersion, has the same sign as r²SCAN+rVV10.", "zero_point_term_to_add_eV": {"r²SCAN+rVV10": -0.05}}, {"quantity": "desorption energy of what leaves", "definition": "The energy of the products apart less that of the path's end. It includes the surface's relaxation afterwards, and no barrier to it was searched for.", "eV": {"r²SCAN+rVV10": 0.02, "CCSD(T) on a cluster": 0.02, "HSE06-D3(BJ)": 0.03, "rev-vdW-DF2": 0.03, "RPBE": 0.0, "ωB97M-V on a cluster": 0.03}, "agreement": "The slab's 3 methods with dispersion agree on the sign, and span 0.01 eV.", "zero_point_term_to_add_eV": {"r²SCAN+rVV10": -0.03}}], "rate_constants": {"about": "log₁₀ of rates in s⁻¹ over one saddle at one site, by harmonic transition-state theory. Each takes its method's energies, and r²SCAN+rVV10's quantum vibrations of the atoms that the zero-point terms cover, with those under 50 cm⁻¹ raised to that. The spread is that of the methods with dispersion. It isn't the whole error, since tunnelling, other paths, anharmonic motion and the other atoms' entropy are left out. None is given where a barrier is too low for the theory, or from a molecule that the method binds by under 3kT. They haven't been checked against measurements, and aren't rates of growth or etching.", "tables": [{"of": "From the gas over the saddle. It's for a free site and an ideal gas at 1 Torr, and holds while adsorbed molecules mostly desorb again. None is given where they would mostly fill the site.", "rates": [{"celsius": 100, "log10_per_second": {"r²SCAN+rVV10": 3.6, "CCSD(T) on a cluster": -0.2, "HSE06-D3(BJ)": 1.4, "rev-vdW-DF2": 4.5, "RPBE": 2.3, "ωB97M-V on a cluster": -0.3}, "spread_in_decades": 4.8}, {"celsius": 200, "log10_per_second": {"r²SCAN+rVV10": 4.0, "CCSD(T) on a cluster": 1.0, "HSE06-D3(BJ)": 2.3, "rev-vdW-DF2": 4.7, "RPBE": 3.0, "ωB97M-V on a cluster": 0.9}, "spread_in_decades": 3.8}, {"celsius": 300, "log10_per_second": {"r²SCAN+rVV10": 4.3, "CCSD(T) on a cluster": 1.8, "HSE06-D3(BJ)": 2.8, "rev-vdW-DF2": 4.8, "RPBE": 3.4, "ωB97M-V on a cluster": 1.7}, "spread_in_decades": 3.1}, {"celsius": 400, "log10_per_second": {"r²SCAN+rVV10": 4.5, "CCSD(T) on a cluster": 2.4, "HSE06-D3(BJ)": 3.2, "rev-vdW-DF2": 4.9, "RPBE": 3.7, "ωB97M-V on a cluster": 2.3}, "spread_in_decades": 2.6}]}]}, "notes": ["A separate search over sites and conformers found no product of this equation alone that lies more than 0.05 eV below this path's.", "HSE06-D3(BJ)'s exact exchange is on VASP's coarser grid (PRECFOCK = Fast). "], "states": {"about": "All of these are r²SCAN+rVV10's, unless a key names another method. An atom's number is its place in the cell, and a bonded neighbour is any atom within about 1.3 times the sum of the covalent radii, which at a saddle can be a mere contact. Energies count from the surface before the step, with any arriving gas far away. An imaginary wavenumber is from DFT's curvature along a direction that the optimiser's model gave, so its size is roughly a lower limit. Stiff vibrations are the harmonic ones above 1300 cm⁻¹, of the atoms around the reacting bonds alone. An atom's moment is that within its Voronoi cell. A slab's gap and edges are those of the whole thin slab at its k-points, surface states and underside included, so they aren't the material's own. Where a molecule has no bound empty level, its LUMO is a state of its box. The dipole is the whole cell's, and is positive where its positive end is on top. Bader's charges are from VASP's smooth valence density, in basins that critic2 found, and in tests lay up to 0.23 e from those of our DFT code (about 6% of Si's, and 10% of H's). ", "in_order": [{"state": "the surface before the step", "is": "a minimum", "lengths_Å": {"C114–H117": 1.09}, "stiff_vibrations_per_cm": [1437, 1442, 2184, 3015, 3092, 3109], "bonded_neighbours_Å": {"C114": "H116 1.09, H117 1.09, H115 1.10, Si112 1.86", "H117": "C114 1.09"}, "bader_charges_e": {"C114": -0.73, "H117": 0.01}, "gap_eV": {"r²SCAN+rVV10": 6.19, "HSE06-D3(BJ)": 7.05}, "band_edges_from_the_vacuum_eV": {"r²SCAN+rVV10": {"highest_filled": -7.6, "lowest_empty": -1.4}, "HSE06-D3(BJ)": {"highest_filled": -8.27, "lowest_empty": -1.22}}, "dipole_e_Å": 0.05}, {"state": "the arriving gas", "is": "an atom of H", "bonded_neighbours_Å": {"H122": "none"}, "bader_charges_e": {"H122": 0.0}, "moments_muB": {"molecule": 1.0, "H122": 1.0}}, {"state": "the path's start", "is": "a minimum", "energy_eV": -0.08, "lengths_Å": {"H122–H117": 4.64, "C114–H117": 1.09}, "stiff_vibrations_per_cm": [1435, 1441, 2184, 3015, 3091, 3108], "bonded_neighbours_Å": {"C114": "H116 1.09, H117 1.09, H115 1.10, Si112 1.86", "H117": "C114 1.09", "H122": "none"}, "bader_charges_e": {"C114": -0.71, "H117": 0.03, "H122": 0.01}, "moments_muB": {"cell": 1.0, "H122": 0.95}, "gap_eV": {"r²SCAN+rVV10": 4.94, "HSE06-D3(BJ)": 6.75}, "dipole_e_Å": 0.04}, {"state": "the saddle", "is": "a saddle", "energy_eV": 0.21, "lengths_Å": {"H122–H117": 0.92, "C114–H117": 1.37}, "angles_deg": {"C114–H117–H122": 175}, "imaginary_wavenumber_per_cm": 1113, "stiff_vibrations_per_cm": [1380, 1676, 2202, 3075, 3159], "bonded_neighbours_Å": {"C114": "H116 1.09, H115 1.09, H117 1.37, Si112 1.85", "H117": "H122 0.92, C114 1.37", "H122": "H117 0.92"}, "bader_charges_e": {"C114": -0.81, "H117": 0.08, "H122": -0.07}, "moments_muB": {"cell": 1.0, "H122": 0.47, "C114": 0.39}, "gap_eV": {"r²SCAN+rVV10": 2.52, "HSE06-D3(BJ)": 3.27}, "dipole_e_Å": -0.07}, {"state": "the path's end", "is": "a minimum", "energy_eV": -0.17, "lengths_Å": {"H122–H117": 0.75, "C114–H117": 2.83}, "stiff_vibrations_per_cm": [1388, 2192, 3105, 3199, 4353], "bonded_neighbours_Å": {"C114": "H116 1.09, H115 1.09, Si112 1.84", "H117": "H122 0.75", "H122": "H117 0.75"}, "bader_charges_e": {"C114": -0.84, "H117": 0.0, "H122": -0.01}, "moments_muB": {"cell": 1.0, "C114": 0.74}, "gap_eV": {"r²SCAN+rVV10": 3.06, "HSE06-D3(BJ)": 3.86}, "dipole_e_Å": 0.02}, {"state": "the surface after the step", "is": "a minimum", "stiff_vibrations_per_cm": [1389, 2192, 3108, 3202], "bonded_neighbours_Å": {"C114": "H116 1.09, H115 1.09, Si112 1.84"}, "bader_charges_e": {"C114": -0.83}, "moments_muB": {"cell": 1.0, "C114": 0.76}, "gap_eV": {"r²SCAN+rVV10": 3.1, "HSE06-D3(BJ)": 3.89}, "band_edges_from_the_vacuum_eV": {"r²SCAN+rVV10": {"highest_filled": -6.37, "lowest_empty": -3.27}, "HSE06-D3(BJ)": {"highest_filled": -6.86, "lowest_empty": -2.97}}, "dipole_e_Å": 0.02}, {"state": "the leaving gas", "is": "a molecule of H₂", "lengths_Å": {"H122–H117": 0.74}, "stiff_vibrations_per_cm": [4385], "bonded_neighbours_Å": {"H117": "H122 0.74", "H122": "H117 0.74"}, "bader_charges_e": {"H117": 0.0, "H122": 0.0}, "homo_lumo_gap_eV": {"r²SCAN+rVV10": 10.86, "HSE06-D3(BJ)": 11.46}}]}, "structures": {"about": "Positions in Å of the reacting groups and the atoms that hold them, with the vacuum along +z. The slab is periodic in its plane, so two bonded atoms may be printed a cell apart. The minima and saddles are r²SCAN+rVV10's.", "the path's start": "Si112 1.00 10.75 15.41; C114 -0.41 9.54 15.46; H115 -0.17 8.65 14.86; H116 -1.34 9.96 15.07; H117 -0.59 9.20 16.48; H122 2.89 6.54 14.94", "the saddle": "Si112 0.96 10.65 15.38; C114 -0.38 9.38 15.34; H115 -0.12 8.40 14.93; H116 -1.39 9.67 15.06; H117 -0.55 9.05 16.66; H122 -0.73 8.78 17.52", "the path's end": "Si112 0.94 10.58 15.36; C114 -0.33 9.26 15.23; H115 -0.10 8.21 15.41; H116 -1.36 9.45 14.95; H117 -0.94 9.53 17.98; H122 -0.87 9.53 18.72"}, "run_times": ["search for the lowest product with the learned potential PET-MAD and D3(BJ), 2 runs (122 to 123 atoms): 419 to 875 s each on 16 vCPUs (AMD EPYC).", "first guesses at the step's saddles with the learned potential PET-MAD and D3(BJ) (123 atoms): 460 s on 16 vCPUs (AMD EPYC).", "relaxations with a learned potential, and not DFT (121 atoms): 35 s on one shared H100.", "checks of the proposed structures with the learned potential PET-MAD and D3(BJ) (123 atoms): 45 s on 8 vCPUs (AMD EPYC).", "single points of a molecule or a capped cluster in HSE06-D3(BJ), ωB97M-V, r²SCAN+rVV10, in a triple-zeta basis, in PySCF, 7 runs (1 to 9 atoms): 4 to 70 s each on 8 vCPUs (AMD EPYC, Intel Xeon).", "CCSD(T) of a molecule or a capped cluster in a triple-zeta basis, with MP2 in a quadruple-zeta one, in PySCF, 7 runs (1 to 9 atoms): 3 to 49 s each on 8 vCPUs (AMD EPYC, Intel Xeon)."]}